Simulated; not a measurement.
{"formula": "(H3O)2GeF6·2H2O", "space_group": "P2_1/c", "property": "refractive index and optical absorption", "method": {"name": "r²SCAN+rVV10 by independent particles, moved to HSE06's gap, without excitons, local fields, phonons or spin–orbit coupling", "program": "dft", "known_error": "In our tests on three crystals of molecules or rare-gas atoms the refractive index was 6 to 9% too high, partly because their relaxed cells are denser than the measured ones."}, "notes": ["The onsets rest on HSE06's gap, which is too narrow in such crystals, and leave out excitons, which lower a real edge and so take back much of that error, or reverse it. In our two tests, that gap lay 0.3 and 0.4 eV above the measured edge of absorption.", "The remaining notes are on the crystal's structure and ground state.", "In a crystal of molecules, the gap in r²SCAN+rVV10 was typically 35 to 45% narrower than by G₀W₀ in our tests."], "structure": {"cell": {"a": 6.028, "b": 10.033, "c": 6.417, "beta": 106.49}, "sites": [["Ge", "2a", 0, 0, 0], ["O", "4e", 0.2989, 0.1142, 0.5732], ["O", "4e", 0.3995, 0.7227, 0.2777], ["H", "4e", 0.1792, 0.1168, 0.6512], ["H", "4e", 0.2191, 0.1263, 0.4162], ["H", "4e", 0.2547, 0.7312, 0.7696], ["H", "4e", 0.3987, 0.6425, 0.3639], ["H", "4e", 0.4318, 0.1919, 0.6347], ["F", "4e", 0.0341, 0.604, 0.7393], ["F", "4e", 0.0695, 0.1455, 0.1723], ["F", "4e", 0.298, 0.5212, 0.5205]], "relaxed_in": "r²SCAN+rVV10", "starting_structure": "a guess, made by putting other elements into another crystal's structure, and relaxing or resizing it with learned potentials"}, "values": {"refractive_index_at_long_wavelengths": 1.4, "electronic_permittivity": 1.96, "refractive_index_at_589_nm": 1.4, "refractive_index_at_589_nm_by_polarisation": {"along b": 1.4, "at 3° from c": 1.4, "nearly perpendicular to the bc plane": 1.42}, "birefringence_at_long_wavelengths": 0.021, "birefringence_at_589_nm": 0.021, "abbe_number": 110, "onset_of_direct_absorption_at_1_per_μm_eV": 8.55, "onset_above_band_gap_eV": 0.65, "onset_of_direct_absorption_at_10_per_μm_eV": 9.38, "direct_absorption_at_589_nm_per_μm": 0, "efficiency_of_an_ideal_solar_cell_0.5_μm_thick_by_direct_absorption_percent": 0.0}, "ground_state": {"method": "r²SCAN+rVV10", "program": "dft", "energy_above_hull_meV_per_atom": 0, "magnetic_order": "none"}, "notes_on_the_results": {"notes": ["Every transition is moved up by 1.43 eV, which makes the least direct gap 7.91 eV, as in HSE06. That is also its band gap, to within 0.02 eV.", "The transition across r²SCAN+rVV10's least direct gap, at Γ, is forbidden or nearly so: its Kane energy 2|p|²/m is under 0.01 eV. The first transition at that point whose mean Kane energy is 1 eV or more lies 1.03 eV higher.", "Direct absorption that is under 1 per μm, but can still matter in a thick piece, begins at the least direct gap of 7.91 eV.", "Some polarisation reaches 1 per μm at 8.12 eV, and at 8.91 eV all of them do, a spread of 0.79 eV. The first polarisation lies at 34° from c and the last nearly perpendicular to the bc plane, 63° apart.", "Up to 15 eV, the mean ε₂, smoothed by 0.1 eV, has peaks of 0.99 at 10.7 eV and 1.3 at 13.7 eV."]}, "run_times": {"this_property": ["HSE06 single point with band energies (42 atoms, 20 k-points, bands at 7 k-points): 12 s on 16 vCPUs (AMD EPYC).", "r²SCAN+rVV10 single point with independent-particle optics (42 atoms, 48 k-points, 191 bands, k·p interpolation between the k-points): 52 s on 16 vCPUs (Intel Xeon).", "r²SCAN+rVV10 single point with independent-particle optics (42 atoms, 48 k-points, 1 k-point for the optics, 71 empty bands): 21 s on 16 vCPUs (Intel Xeon).", "Together these used 23 vCPU-minutes."]}}